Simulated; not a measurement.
{"formula": "HfPtSi2", "space_group": "Cmcm", "property": "optical response and colour of a metal", "method": {"name": "r²SCAN", "program": "dft", "known_error": "In our tests on 21 metals, its reflectance near 633 nm missed the measured one by 4 percentage points in the median, but by 19 to 28 in copper, TiN and AuAl₂, and in an earlier test by 38 in VN."}, "notes": ["The spectrum is that of independent particles, without local fields or spin–orbit coupling. The free electrons' damping isn't calculated, but taken as 0.1 eV. The transitions between bands are smeared by 0.1 eV, and their lifetimes, which would smooth peaks and dips, are left out.", "A reflectance is a flat surface's at normal incidence, and the colour is that of its mirror reflection in daylight. They and ε are means over polarisations. The film is free-standing and has that mean ε, and the sunlight is AM1.5G. The sphere is far smaller than the wavelength, and a value for a range is a mean over photon energy.", "The lowest plasmon is taken as the first energy at which ε₁ rises through zero with an ε₂ under 2, or under 5 if that zero is sharp. The strongest peak of energy loss can lie far higher. Over 8 eV ε₁ often grazes zero, so the plasmon can be many eV wide, and another zero could have counted. Its energy hasn't been tested against measurement."], "caution": "The crystal's structure or ground state is in some doubt; see the notes after the results.", "values": {"unscreened_plasma_energy_of_free_electrons_eV": 3.43, "least_unscreened_plasma_energy_over_polarisations_eV": 2.74, "polarisation_of_plasmon_and_onset": "along a", "lowest_plasmon_eV": 19.95, "interband_onset_eV": null, "reflectance_percent": {"450 nm": 49, "550 nm": 55, "633 nm": 59, "650 nm": 59}, "permittivity_at_633_nm": {"ε1": 0.64, "ε2": 24}, "interband_ε2": {"0.5 eV": 60, "0.75 eV": 44, "1 eV": 33, "1.25 eV": 31, "1.5 eV": 27, "2 eV": 23, "3 eV": 14, "5 eV": 9.5}, "colour_CIELAB": {"L*": 79, "a*": 2, "b*": 7, "C*": 7}, "sunlight_absorbed_by_an_opaque_piece_percent": 43, "daylight_through_a_10_nm_film_percent": 23, "width_of_hyperbolic_range_eV": 0.0, "absorption_of_a_small_sphere_in_water_um2_per_um3": {"400 to 700 nm": 15, "700 to 1350 nm": 4.2}, "mean_interband_ε2_from_800_to_2500_nm": 37}, "structure": {"cell": {"a": 3.705, "b": 17.895, "c": 3.894}, "sites": [["Hf", "4c", 0, 0.0795, 0.25], ["Pt", "4c", 0, 0.3335, 0.25], ["Si", "4c", 0, 0.4642, 0.25], ["Si", "4c", 0, 0.7467, 0.25]], "relaxed_in": "r²SCAN", "starting_structure": "a guess, made by putting other elements into a known structure and scaling its cell"}, "ground_state": {"method": "r²SCAN", "program": "dft", "energy_above_hull_meV_per_atom": 94, "magnetic_order": "none"}, "notes_on_the_results": {"notes": ["The free electrons' plasma energy is 3.43 eV (3.8 along a, 2.7 along b and 3.6 along c). The plasmon is given for light polarised along a, where the crystal conducts best. That polarisation's ε₁ first rises through zero at 1.07 eV, but with an ε₂ of 38 that is too damped to count as a plasmon. The lowest zero that is sharp, or has little loss, is the plasmon at 19.95 eV.", "For light polarised along a, the ε₂ of the transitions between bands is already over 1 at 0.3 eV, the lowest energy that is looked at, so no onset is given. A clear window, in which it stays under 1 just above the plasmon, is looked for only where the plasmon lies under 5 eV.", "At 633 nm, by axis, ε is −8.9 + 20i along a, 14 + 26i along b and −3.1 + 26i along c. Depending on the polarisation, it reflects 64% along a, 53% along b and 60% along c, a contrast of 11 points.", "The absorption of a small sphere of it in water has no strong, clear peak between 0.5 and 5 eV, but rises to 45 μm² per μm³ by 5 eV. The sphere's plasmon needs ε₁ near −3.5 and a small ε₂.", "From 0.65 eV to 3.03 eV, ε₁ is negative for one polarisation and positive for another, and that is the widest of several such stretches. But to count as hyperbolic it has to be larger in size than ε₂ in both, and no such range is 0.05 eV wide. Within that stretch it comes nearest at 2.02 eV, where ε is −8.4 + 19i along a, 12 + 26i along b and −4.7 + 24i along c.", "The remaining notes are on the crystal's structure and ground state.", "The crystal's relaxation moved far from the starting structure."]}, "run_times": {"this_property": ["r²SCAN single point with independent-particle optics (8 atoms, 480 k-points, 240-point k-mesh for the optics, 113 bands, k·p interpolation between the k-points): 55 s on 4 vCPUs (AMD EPYC)."]}}